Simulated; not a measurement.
{"formula": "POF", "space_group": "Pna2_1", "property": "refractive index and optical absorption", "method": {"name": "r²SCAN+rVV10 by independent particles, moved to HSE06's gap, without excitons, local fields, phonons or spin–orbit coupling", "program": "dft", "known_error": "In our tests on 54 crystals with direct gaps over 1.2 eV, it missed the refractive index measured below the gap by 3% on average, while Abbe numbers were about a quarter too high, and absorption near the edge was often only half the measured."}, "notes": ["Local fields would lower the index and the absorption most for light polarised perpendicular to its chains.", "The remaining notes are on the crystal's structure and ground state.", "The gap in r²SCAN+rVV10 is typically 20 to 30% too narrow, by our tests."], "caution": "The crystal's structure or ground state is in some doubt; see the notes after the results.", "structure": {"cell": {"a": 4.985, "b": 8.974, "c": 4.238}, "sites": [["P", "4a", 0.2049, 0.0238, 0], ["O", "4a", 0.0604, 0.9326, 0.2807], ["F", "4a", 0.222, 0.1824, 0.1634]], "relaxed_in": "r²SCAN+rVV10", "starting_structure": "a calculated one from the Alexandria database"}, "values": {"refractive_index_at_long_wavelengths": 1.63, "electronic_permittivity": 2.67, "refractive_index_at_589_nm": 1.66, "refractive_index_at_589_nm_by_polarisation": {"along a": 1.66, "along b": 1.59, "along c": 1.72}, "birefringence_at_long_wavelengths": 0.11, "birefringence_at_589_nm": 0.127, "abbe_number": 33, "onset_of_direct_absorption_at_1_per_μm_eV": 4.78, "onset_above_band_gap_eV": 0.01, "onset_of_direct_absorption_at_10_per_μm_eV": 5.31, "direct_absorption_at_589_nm_per_μm": 0, "efficiency_of_an_ideal_solar_cell_0.5_μm_thick_by_direct_absorption_percent": 0.0}, "ground_state": {"method": "r²SCAN+rVV10", "program": "dft", "energy_above_hull_meV_per_atom": 136, "magnetic_order": "none"}, "notes_on_the_results": {"notes": ["Every transition is moved up by 1.01 eV, which makes the least direct gap 4.77 eV, as in HSE06. That is also its band gap.", "The transition across r²SCAN+rVV10's least direct gap, at Γ, is allowed: its Kane energy 2|p|²/m is 1.52 eV, as a mean over polarisations (0.00 along a, 0.00 along b and 4.6 along c).", "Some polarisation reaches 1 per μm at 4.77 eV, and at 5.64 eV all of them do, a spread of 0.87 eV. By axis, it is first reached at 5.03 eV along a, 5.64 eV along b and 4.77 eV along c.", "Up to 12 eV, the mean ε₂, smoothed by 0.1 eV, has peaks of 3.1 at 7.5 eV and 1.8 at 9.4 eV.", "The onsets share the error of HSE06's gap. In our tests on crystals other than halides to which it gave 4 to 6 eV, HSE06 missed 14 measured band gaps by 0.4 eV on average, nearly always too narrow, and 28 edges of absorption by as much, either way.", "The remaining notes are on the crystal's structure and ground state.", "The crystal's relaxation moved far from the starting structure."]}, "run_times": {"this_property": ["HSE06 single point (12 atoms, 32 k-points): 10 s on 16 vCPUs (AMD EPYC).", "r²SCAN+rVV10 single point with independent-particle optics (12 atoms, 100 k-points, 50-point k-mesh for the optics, 76 bands, k·p interpolation between the k-points): 29 s on 4 vCPUs (AMD EPYC).", "r²SCAN+rVV10 single point with independent-particle optics (12 atoms, 100 k-points, 1 k-point for the optics, 23 empty bands): 21 s on 4 vCPUs (Intel Xeon).", "Together these used 6.0 vCPU-minutes."]}}